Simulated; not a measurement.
{"formula": "MnTi2GeO6", "space_group": "R3", "property": "piezoelectric response", "method": {"name": "r²SCAN+U (U = 1.7 eV on Mn and 1.4 eV on Ti), from the Berry phases and stresses of strained cells, the Born charges and the vibrations at Γ, at 0 K, with those charges from Berry phases, and with the electronic permittivity in HSE06, in its magnetic order and averaged over that order's domains", "program": "dft", "known_error": "In our tests of r²SCAN on three crystals like wurtzite, d₃₃ was 2 to 20% from the measured one, and a soft crystal's coefficients, or those whose electrons' and atoms' parts largely cancel, can be much further off; none of those tests was on a magnet."}, "notes": ["Perturbation theory here doesn't take r²SCAN with spin, so the electronic permittivity, on which k² and g rest in part, is HSE06's. In our tests HSE06's electronic permittivity was 5% below the measured one in MnO, and 7 to 25% below PBEsol+U's in four oxides.", "The coefficients are the independent ones of one structural domain, in Voigt's notation, with x along a and y in the plane of a and b. e is for a held strain, and d for a free crystal. Both change sign in the inverted crystal.", "The remaining notes are on the crystal's structure and ground state.", "In our tests on oxides, the gap in r²SCAN with a U missed measured ones by 0.5 eV on average, and was about as often too wide as too narrow.", "r²SCAN+U can choose the wrong magnetic order, or give one to a crystal that really has none."], "structure": {"cell": {"a": 5.102, "c": 15.577}, "sites": [["Mn", "3a", 0, 0, 0], ["Ti", "3a", 0, 0, 0.2087], ["Ti", "3a", 0, 0, 0.5208], ["Ge", "3a", 0, 0, 0.7392], ["O", "9b", 0.0104, 0.3666, 0.7883], ["O", "9b", 0.0209, 0.6817, 0.2606]], "relaxed_in": "r²SCAN+U (U = 1.7 eV on Mn and 1.4 eV on Ti)", "starting_structure": "a calculated one, made by putting other elements into a structure from the Materials Project or the Crystallography Open Database and relaxing it with the learned potential PET-OMat"}, "values": {"largest_longitudinal_e_C_per_m2": 2.14, "largest_longitudinal_d_pC_per_N": 23.7, "largest_shear_d_pC_per_N": 46.9, "size_of_hydrostatic_d_pC_per_N": 2.5, "largest_longitudinal_g_mV_m_per_N": 64.8, "largest_thickness_coupling_k2_percent": 6.6, "largest_shear_thickness_coupling_k2_percent": 12.4, "largest_clamped_film_e31f_C_per_m2": 2.34, "largest_harvesting_figure_GPa": 15.0, "e_C_per_m2": {"e11": -1.52, "e14": -0.21, "e15": -1.03, "e22": 0.18, "e31": -0.85, "e33": 0.43}, "d_pC_per_N": {"d11": -11.7, "d14": 0.7, "d15": -40.6, "d22": -1.7, "d31": -5.1, "d33": 12.6}, "elastic_constants_GPa": {"C11": 244, "C12": 122, "C13": 79.7, "C33": 98.5, "C44": 24.7, "C14": 9.5, "C15": 2.5}}, "ground_state": {"method": "r²SCAN+U", "program": "dft", "energy_above_hull_meV_per_atom": 142, "magnetic_order": "antiferromagnetic"}, "notes_on_the_results": {"notes": ["The longitudinal e is largest in size along (x, y, z) = (−0.50, 0.79, 0.37), at −2.14 C/m². Of that, −0.42 comes from the electrons with the atoms held, and −1.72 from the atoms' shifts.", "A plate's most nearly longitudinal thickness vibration has a coupling k² of up to 6.6%, with the plate's normal along (x, y, z) = (0.81, 0.00, 0.58). Along it, the static permittivity with the cell held is 32.8, and the stiffness against stretching is 179 GPa. A shear thickness vibration's k² is up to 12.4%, with the normal along (x, y, z) = (0.35, 0.93, 0.12). Its motion is along (x, y, z) = (−0.15, 0.05, 0.99), with an e of 1.09 C/m² in size and a stiffness at zero field of 24.4 GPa. The static permittivity along that normal is 38.9.", "In a film that its substrate holds in the plane, the transverse coefficient e₃₁,f, which is the charge on its faces for a stretch in the plane, is up to 2.34 C/m² in size, with the film's normal along (x, y, z) = (0.97, 0.00, 0.24). With that normal, e₃₁,f is +2.34 C/m² for a stretch along (x, y, z) = (0.04, 0.99, −0.15), against +1.20 for one across that. Of the +2.34, +0.31 comes from the electrons with the atoms held, and +2.03 from the atoms' shifts. The harvesting figure e₃₁,f²/ε is up to 15.0 GPa, with the normal along (x, y, z) = (−0.49, 0.81, 0.32), where e₃₁,f is 2.32 C/m² in size and the film's relative permittivity is 40.7.", "In size, the largest longitudinal d is 23.7 pC/N, along (x, y, z) = (−0.41, 0.80, 0.43). The largest voltage coefficient g of a plate with electrodes on its faces, which is d over the free crystal's permittivity, both along its normal, is 64.8 mV m/N, along c. The largest shear coefficient of any cut is 46.9 pC/N in size, with the field along (x, y, z) = (0.05, 1.00, 0.00), and the shear in a plane that contains the field. The hydrostatic coefficient, which is the polarisation that an equal pressure on all sides gives, is 2.5 pC/N in size. For a field along the polar axis, in whichever sense gives the larger result, the least of the three principal strain coefficients is −5.1 pC/N.", "For comparison, the crystal was relaxed again and calculated wholly in PBEsol, with a U of 3.9 eV on Mn. Its volume there is 3.1% smaller. Its gap on the k-mesh is then 1.52 eV. That gives a largest longitudinal e of 3.54 C/m² and d of 77.2 pC/N. That relaxation, and any run in PBEsol with phonons or Berry phases, count in this record's times, but not in its values."]}, "run_times": {"this_property": ["r²SCAN+U finite-difference Γ-point phonons with their ground state (20 atoms, 80 k-points, spin-polarised): 9.9 min on 16 vCPUs (AMD EPYC).", "r²SCAN+U single point with Berry-phase polarisation, 74 runs (20 atoms, spin-polarised): from 13 s to 78 s (both of those: 120 k-points) on 16 vCPUs, summing to 37 min.", "HSE06 single point (20 atoms, 18 k-points, spin-polarised): 20 s on 16 vCPUs (AMD EPYC).", "HSE06 DFPT permittivity and Born charges with their ground state (20 atoms, 18 k-points, further k-points of its own for the field's response, spin-polarised): 6.7 min on 16 vCPUs (AMD EPYC).", "PBEsol+U single point (20 atoms, 48 k-points, spin-polarised): 20 s on 4 vCPUs (AMD EPYC).", "PBEsol+U single point (20 atoms, 192 k-points, spin-polarised): 28 s on 16 vCPUs (AMD EPYC).", "PBEsol+U relaxation (20 atoms, 48 k-points, spin-polarised, 8 steps): 23 s on 16 vCPUs (AMD EPYC).", "PBEsol+U single point with band energies, 3 runs (20 atoms, 192 k-points, spin-polarised): from 23 s (bands at 15 k-points) to 45 s (bands at 144 k-points) on 16 vCPUs (AMD EPYC), summing to 1.8 min.", "PBEsol+U DFPT Γ-point phonons, permittivity and Born charges with their ground state (20 atoms, 80 k-points, further k-points of its own for the field's response, spin-polarised): 1.9 min on 16 vCPUs (AMD EPYC).", "PBEsol+U single point with Berry-phase polarisation, 13 runs (20 atoms, 168 k-points, spin-polarised): 15 to 25 s each on 16 vCPUs, summing to 4.0 min.", "Together these used 17 vCPU-hours."]}}